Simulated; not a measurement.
{"formula": "SrTiO3", "space_group": "I4/mcm", "property": "point defect", "of": {"defect": "interstitial H"}, "method": {"name": "DD-RSH-CAM supercell at one k-point, with the atoms held where r²SCAN left them after a search in PBEsol, and corrected for its size", "program": "VASP 6.6.1, with our DFT code for the band gap and the permittivities, and pydefect 0.10.1 for the correction", "known_error": "Hydrogen's levels were 0.13 eV from measured ones on average in eight semiconductors, though in wide gaps it came out deep where a shallow state is also seen."}, "notes": ["VASP then ran DD-RSH-CAM on three of the defect's structures and on the perfect cell, with the atoms held. Those are the states that were stable in r²SCAN or might become so, and the hybrid hasn't tested any other charge. The valence-band top is the perfect cell's highest level, moved by r²SCAN's step from its k-point to the true top, and the gap of 4.3 eV is DD-RSH-CAM's by our DFT code. DD-RSH-CAM's share of exact exchange falls from 100% at short range to 18% at long range, which is the inverse of the crystal's electronic permittivity, and is half way between at 0.3 Å. Where a band edge is made of d levels whose shell isn't full, DD-RSH-CAM's gap can be far too wide: by 1 to 3 eV in the monoxides from MnO to NiO (Liu et al., 2020, J. Phys.: Condens. Matter 32, 015502). In our tests it is 0.7 eV too wide in TiO₂, whose shell is empty, and in LiCoO₂, whose cobalt has no moment, it is 6.5 eV where HSE06 gives 4.2.", "Only its likeliest places were calculated, so a lower one may have been missed. Only the nearest neighbours are listed, so longer bonds may be left out.", "A shallow level's depth isn't the hybrid's own, since the model takes its mass and permittivity from the study in r²SCAN.", "The remaining notes are on the crystal's structure and ground state.", "The gap in r²SCAN is typically 20 to 30% too narrow, by our tests."], "caution": "Some of these results are doubtful; see the notes after them.", "values": {"host_band_gap_eV": 4.31, "stable_charges": [1, 0], "transition_levels": [{"charges": "+1/0", "above_valence_band_eV": 4.31, "below_conduction_band_eV": 0.0, "kind": "shallow donor"}]}, "structure": {"cell": {"a": 5.518, "c": 7.827}, "sites": [["Sr", "4b", 0, 0.5, 0.25], ["Ti", "4c", 0, 0, 0], ["O", "4a", 0, 0, 0.25], ["O", "8h", 0.2333, 0.7333, 0]], "relaxed_in": "r²SCAN", "starting_structure": "a calculated one from the Materials Project"}, "ground_state": {"method": "r²SCAN", "program": "our DFT code", "energy_above_hull_meV_per_atom": 0, "magnetic_order": "none"}, "notes_on_the_results": {"notes": ["By its imaginary polar vibration the perfect crystal would distort at 0 K, and these numbers are for the undistorted form.", "Charges from +1 to −1 were calculated, in a supercell of 60 atoms whose images lie 9.6 Å apart. There, at one mean-value k-point, away from Γ, VASP relaxed twelve defect structures with PBEsol, and then, with r²SCAN, the best at each charge that the defect held. A relaxation stops, often at its first step in the second functional, once it is predicted to gain under 4 meV more in the first or 8 meV in the second, and that gain is counted. One that runs out of steps may have up to 50 meV left. The size correction (after Kumagai and Oba) uses a static permittivity taken as over 200. In our DFT code's perturbation theory with r²SCAN a polar vibration is imaginary, at 88i cm⁻¹, so the crystal has no static permittivity of its own, and that vibration is taken as real and very soft.", "As the Fermi level rises through the gap, the defect's charge goes from +1 to 0. (+1/0) is shallow: no deeper state of its electron was found, and a hydrogen-like model with a calculated band mass of 0.84 free-electron masses binds it by under 0.01 eV. No negative state was found to be stable in the gap (though the crossing (+1/−1) lies only 0.18 eV inside the conduction band).", "Counting from the valence-band top, the study from r²SCAN's energies, in HSE06's gap of 3.4 eV, has (+1/0) shallow, under 0.01 eV from the conduction-band bottom by a hydrogen-like model.", "At a charge of +1, it has 1 O at 0.97 Å.", "In DD-RSH-CAM some of the charge is in a band at a charge of 0, so that state is left out.", "These further numbers aren't settled. A state at a charge of 0 isn't counted, since some of the charge is in a band. If it is counted, then by DD-RSH-CAM's own states, at +1, 0 and −1, (+1/0) lies 0.03 eV below the conduction-band bottom. The energy of so spread an electron depends on the cell. At its one k-point, the perfect crystal's lowest empty level lies 0.37 eV above the conduction-band bottom, and the electron gains up to 0.36 eV by exchange with itself."]}, "run_times": {"this_property": ["Our DFT code, r²SCAN DFPT permittivity and Born charges with their ground state (10 atoms, 5×5×5 k-mesh, further k-points of its own for the field's response): 9 s on 16 vCPUs (AMD EPYC).", "Our DFT code, RPA@r²SCAN dielectric matrix at one q-point with its ground state (10 atoms, 4 k-points, 1,070 empty bands, 150 eV screening cutoff): 11 s on 16 vCPUs (AMD EPYC).", "Our DFT code, DD-RSH-CAM single point (10 atoms, 75 k-points): 15 s on 16 vCPUs (AMD EPYC).", "Our DFT code, DD-RSH-CAM's screened stand-in single point with band energies (10 atoms, 75 k-points, bands at 3 k-points): 39 s on 16 vCPUs (AMD EPYC).", "Our DFT code, r²SCAN single point, 2 runs (10 atoms): 5 s (75 k-points) and 8 s (7×7×7 k-mesh) on 4 vCPUs (AMD EPYC).", "Our DFT code, HSE06 single point with band energies (10 atoms, 75 k-points, bands at 3 k-points): 20 s on 16 vCPUs (AMD EPYC).", "Our DFT code, r²SCAN single point with band energies (10 atoms, 6×6×6 k-mesh, bands at 4 k-points): 7 s on 4 vCPUs (AMD EPYC).", "Our DFT code, r²SCAN DFPT Γ-point phonons, permittivity and Born charges with their ground state (10 atoms, 5×5×5 k-mesh, further k-points of its own for the field's response): 16 s on 16 vCPUs (AMD EPYC).", "pydefect, finite-size charge corrections, 16 runs: 2 to 3 s each on 4 vCPUs (AMD EPYC), summing to 43 s.", "Its runs, timed or not, include those on the perfect crystal, and the semilocal search for the defect's structures."]}}